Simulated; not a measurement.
{"formula": "InGaTeO6", "space_group": "P-31c", "property": "dielectric response", "method": {"name": "r²SCAN perturbation theory, at 0 K", "program": "dft", "known_error": "In our tests against measurements, in r²SCAN, electronic permittivities of main-group and closed-shell compounds were typically 4% too high (65 crystals), and static ones under 20 were 4% off (85, mostly measured at room temperature)."}, "notes": ["The indices and the reflectance, at normal incidence, hold well below the gap and above the vibrations, and the polarisability is by Clausius and Mossotti's relation. A single permittivity is a mean over directions, and the single index and the reflectance follow from the mean electronic permittivity. The principal indices are listed lowest first, and the birefringence is their spread.", "Tensors have x along a and y in the plane of a and b, and a Born tensor is that of the atom at its site's listed position, with a row for each direction of the field.", "The listed frequencies are harmonic, at Γ and transverse, with each degenerate set given once. Stability away from Γ wasn't calculated.", "The values leave out spin–orbit coupling.", "The remaining notes are on the crystal's structure and ground state.", "The gap of an oxide of Zn, Cd, In or tetravalent Sn in r²SCAN is often half the real one."], "values": {"static_permittivity": 11.3, "electronic_permittivity": 3.98, "ionic_permittivity": 7.36, "refractive_index": 2.0, "principal_refractive_indices": [1.939, 2.024, 2.024], "birefringence": 0.085, "reflectance_below_the_gap": 0.111, "electronic_polarisability_Å3_per_formula_unit": 12.2, "static_permittivity_tensor": [[11.3, 0, 0], [0, 11.3, 0], [0, 0, 11.5]], "electronic_permittivity_tensor": [[4.1, 0, 0], [0, 4.1, 0], [0, 0, 3.76]], "born_charges_e": [{"site": "In", "mean": 3.81, "tensor": [[3.66, -0.29, 0], [0.29, 3.66, 0], [0, 0, 4.12]]}, {"site": "Ga", "mean": 3.17, "tensor": [[3.6, 0, 0], [0, 3.6, 0], [0, 0, 2.32]]}, {"site": "Te", "mean": 5.0, "tensor": [[5.35, 0, 0], [0, 5.35, 0], [0, 0, 4.31]]}, {"site": "O", "mean": -2.0, "tensor": [[-2.05, -0.18, 0.21], [-0.22, -2.15, -0.59], [0.17, -0.65, -1.79]]}], "infrared_active_frequencies_cm-1": [141, 152, 158, 184, 229, 303, 329, 340, 445, 492, 519, 621, 638, 703], "permittivity_that_each_adds": [0.08, 0.63, 1.15, 0.91, 0.01, 1.61, 0.01, 0.22, 0.63, 0.5, 1.17, 0.05, 0.28, 0.12], "other_optical_frequencies_cm-1": [106, 140, 158, 200, 272, 323, 353, 356, 379, 410, 439, 529, 536, 590, 599, 610, 680, 723, 727, 748], "highest_polar_longitudinal_frequency_cm-1": 754}, "structure": {"cell": {"a": 5.081, "c": 9.195}, "sites": [["In", "2b", 0, 0, 0], ["Ga", "2c", "1/3", "2/3", 0.25], ["Te", "2d", "2/3", "1/3", 0.25], ["O", "12i", 0.0073, 0.36, 0.6351]], "relaxed_in": "r²SCAN", "starting_structure": "a calculated one from the Alexandria database"}, "ground_state": {"method": "r²SCAN", "program": "dft", "energy_above_hull_meV_per_atom": 14, "magnetic_order": "none"}, "notes_on_the_results": {"notes": ["Of the 7.36 that the ions add to the mean permittivity, 1.61 comes from the vibration at 303 cm⁻¹ (kinetic energy 50% O and 47% Ga), 1.17 from that at 519 cm⁻¹ (88% O) and 1.15 from that at 158 cm⁻¹ (44% In, 31% Ga and 24% O). The lowest vibration that adds 0.1 or more is at 152 cm⁻¹ (37% Ga, 35% Te, 15% In and 14% O), and adds 0.63. The polar vibrations' mean frequency, weighted by what each adds and taken over inverse squares, is 237 cm⁻¹.", "The lowest optical vibration's kinetic energy is 44% Te, 28% Ga and 28% O, and the highest one's 84% O and 13% Te.", "The structure's symmetry forbids piezoelectricity."]}, "run_times": {"this_property": ["r²SCAN DFPT Γ-point phonons, permittivity and Born charges with their ground state (18 atoms, 75 k-points, further k-points of its own for the field's response): 48 s on 16 vCPUs (AMD EPYC)."]}}